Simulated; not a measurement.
{"material": "amorphous SiO₂/largely crystalline HfO₂ with an oxide layer of 75% La and 25% Zr", "family": "dipole layers between amorphous silica and largely crystalline hafnia", "design": {"dopant": "La", "codopant": "Zr", "share": 25}, "added_cations_1e14_per_cm2": {"La": 5.44, "Zr": 1.81}, "method": "Learned potentials made this structure. NEP89 quenched the two films, and PET-MAD relaxed them, and then, with every mass set to 25 u, melted the middle of the stack at 5000 K, held it at 3200 K for 4.5 ps, cooled it to 1400 K in 9 ps and then to 100 K, and relaxed it. r²SCAN at 500 eV (PAW, Γ point, dipole correction) then relaxed it for up to 12 steps, towards 0.12 eV/Å. Atoms tagged 0 stayed where the potentials put them, and those tagged 2 moved as one body. The undoped stacks' and crystalline oxides' values were calculated beforehand in the DFT code, with the same PAW files. A threshold shift is the vacuum step of a blank, which is the same stack with a layer of HfO₂, less this stack's.", "check_against_measurements": "This method missed its check: for six elements, differences between mean shifts were 0.32 V off, where 0.25 was allowed and predicting no change gives 0.44. That supports a large change's direction, and not its size. The other quantities are unchecked. No measured shift was compared for Zr.", "limits": "There is no silicon channel, gate metal or fixed charge, and the layer was put at the interface by hand. The potentials have no explicit long-range electrostatics. PET-MAD's energies favour large dipoles more than r²SCAN's do, so it probably exaggerates differences between layers. The slab's free faces can set its gap. The melt's height is fixed by an assumed volume for each oxide, which the added thickness mostly repeats.", "note": "This is one small glass. Its step scatters from glass to glass by 0.6 to 1.2 V, depending on the layer, so only the mean of many is a prediction. A state's shares are as the DFT code divides it among the atoms, and another division would give other shares.", "zero_of_the_shifts": "The blank only adds HfO₂ to HfO₂, which should shift nothing, yet its vacuum step lies 0.26 ± 0.05 V from that of the stack with no layer, for an unknown cause. So the zero of these shifts is unsure by about that much, and those from the blank were mostly more negative than the measured ones.", "threshold_shift_of_all_cells_V": {"mean": -0.582, "standard_error": 0.071, "cells": 128, "mean_from_the_stack_with_no_layer": -0.317}, "r2SCAN": {"vacuum_step_hafnia_less_silica_eV": -0.529, "slab_gap_eV": 4.24, "highest_filled_state_shares": {"O": 0.94, "Si": 0.0, "Hf": 0.05, "La": 0.0, "Zr": 0.0}, "lowest_empty_state_shares": {"O": 0.35, "Si": 0.05, "Hf": 0.08, "La": 0.18, "Zr": 0.34}, "threshold_shift_V": -0.893, "largest_force_left_eV_per_angstrom": 0.077, "dopants": {"La": {"effective_coordination_number": 5.99, "oxygen_bond_angstrom": 2.461, "share_of_its_oxygens_on_Si": 0.34, "share_of_its_oxygens_on_Hf": 0.66}, "Zr": {"effective_coordination_number": 6.09, "oxygen_bond_angstrom": 2.121, "share_of_its_oxygens_on_Si": 0.36, "share_of_its_oxygens_on_Hf": 0.64}}, "Si_O_Si_bridges": 43, "oxygens_on_one_Si": 10, "O_O_bonds": 0}, "structure_from_the_learned_potentials": {"cell_angstrom": [10.5, 10.5, 30.0], "elements": "O O Si O O O O O O Si Si O Si Si Si O O O Si O O O Si O O O Si Si O O Si O O O Si O Si O O Si O O O O O Si O Si O Si Si O O Si Si Si O O O O O Si O O O O Si Si O O O O Hf Hf O Hf O O Hf O Hf O O Hf Hf O Hf O Hf O O O O O O Hf O O O O O Hf O Hf O O Hf Hf O O Hf O O O O O O O O O Hf O O O O Hf O O Hf Hf Hf O O Hf O Hf Hf O O O O O Hf O O O O O O La O La O O O La Zr O La O O O La La Zr", "tags": "100001000111110101000100000111101001000111011101100111001001000100101010111212121111222121222211111122111121212122212122121122121111222222221122111111111111111111111", "positions_angstrom": [[2.48, 4.593, 10.469], [2.27, 1.735, 8.687], [4.449, 5.534, 6.489], [8.019, 7.15, 5.496], [8.524, 3.012, 6.721], [0.041, 5.346, 10.818], [5.318, 6.712, 5.748], [0.569, 9.319, 8.936], [6.514, 10.289, 7.987], [2.614, 0.624, 10.001], [2.504, 8.518, 11.784], [5.822, 8.715, 10.028], [2.191, 3.18, 11.257], [9.646, 9.096, 15.814], [6.81, 8.898, 8.804], [2.363, 3.43, 12.851], [5.598, 1.404, 6.124], [8.336, 9.034, 9.43], [6.651, 0.181, 6.388], [6.735, 7.722, 7.694], [9.37, 0.597, 8.14], [2.025, 8.166, 13.25], [8.494, 4.187, 7.834], [1.124, 5.967, 8.612], [9.398, 8.479, 7.187], [2.342, 7.92, 7.465], [1.857, 1.486, 7.099], [9.948, 3.826, 10.451], [3.13, 1.861, 10.957], [10.044, 0.043, 16.415], [7.868, 3.292, 12.784], [7.057, 4.287, 8.534], [4.133, 5.353, 12.703], [2.818, 5.676, 6.395], [5.484, 4.293, 8.878], [2.752, 5.928, 16.757], [4.62, 2.615, 6.621], [8.17, 0.663, 5.952], [8.886, 5.684, 7.417], [5.695, 8.185, 11.534], [4.818, 10.266, 16.711], [6.042, 6.618, 11.563], [1.88, 10.378, 6.867], [4.175, 8.583, 11.956], [0.642, 2.795, 10.893], [1.48, 5.868, 10.187], [4.791, 5.529, 8.084], [3.059, 4.643, 13.706], [6.675, 8.993, 12.565], [1.972, 9.331, 8.1], [1.638, 6.504, 7.145], [8.667, 3.656, 11.393], [8.894, 9.526, 14.345], [5.506, 5.123, 11.875], [9.27, 1.555, 6.817], [6.573, 7.714, 6.074], [2.05, 7.285, 10.751], [0.367, 1.914, 6.54], [4.869, 4.063, 5.889], [6.547, 9.171, 15.067], [4.868, 2.918, 8.223], [9.285, 6.987, 6.535], [3.149, 9.836, 9.092], [5.253, 4.371, 10.461], [9.59, 3.572, 8.862], [6.321, 9.27, 5.602], [7.56, 8.603, 13.933], [9.541, 9.507, 8.443], [2.102, 10.062, 11.245], [3.066, 2.214, 6.302], [9.743, 2.615, 16.756], [0.346, 6.641, 6.144], [4.847, 4.831, 20.288], [6.991, 1.975, 19.237], [8.387, 0.512, 18.766], [3.124, 0.836, 22.966], [6.68, 0.709, 20.886], [8.374, 9.927, 22.488], [4.91, 10.135, 20.222], [6.623, 7.522, 24.501], [10.17, 1.451, 18.332], [3.364, 3.504, 20.347], [10.119, 5.493, 20.8], [8.317, 9.77, 20.396], [10.124, 6.083, 22.978], [3.12, 4.709, 24.451], [8.377, 3.418, 24.074], [1.978, 8.187, 17.32], [4.875, 8.67, 24.072], [1.246, 0.141, 18.561], [1.375, 7.199, 22.685], [4.873, 1.954, 22.681], [4.874, 7.201, 22.683], [3.122, 9.959, 24.434], [9.989, 5.249, 16.468], [8.23, 4.829, 20.389], [2.717, 9.588, 15.328], [1.707, 7.998, 19.905], [0.206, 7.894, 15.447], [10.091, 0.603, 20.796], [10.122, 7.521, 24.5], [3.124, 6.082, 22.978], [3.061, 0.234, 20.822], [1.57, 4.319, 20.388], [0.895, 2.906, 19.081], [8.717, 3.193, 19.129], [6.623, 6.086, 22.975], [2.838, 10.08, 17.259], [10.128, 2.269, 24.494], [2.861, 1.586, 16.746], [8.374, 8.673, 24.072], [3.201, 6.019, 20.777], [8.379, 4.678, 22.495], [1.378, 1.953, 22.676], [1.37, 9.925, 22.487], [6.46, 3.547, 20.287], [6.626, 9.965, 24.444], [4.87, 6.153, 18.546], [4.88, 9.926, 22.488], [10.129, 4.711, 24.452], [1.219, 9.796, 20.406], [3.124, 2.266, 24.501], [6.617, 5.959, 20.906], [8.03, 7.095, 13.877], [4.87, 4.675, 22.495], [4.874, 3.418, 24.076], [1.863, 5.631, 14.214], [6.625, 4.712, 24.446], [2.983, 7.005, 18.736], [4.886, 1.91, 16.863], [8.387, 4.262, 17.197], [9.783, 8.602, 20.002], [8.373, 7.202, 22.683], [10.126, 0.834, 22.968], [6.624, 2.272, 24.497], [1.374, 8.669, 24.072], [6.624, 0.836, 22.969], [3.127, 7.519, 24.504], [10.124, 9.963, 24.443], [8.376, 1.953, 22.681], [4.33, 3.731, 17.58], [1.524, 5.48, 18.786], [1.377, 3.418, 24.074], [1.374, 4.674, 22.492], [4.016, 8.955, 18.795], [8.308, 5.738, 18.599], [6.607, 8.945, 19.668], [8.61, 8.381, 16.871], [3.83, 4.117, 15.017], [9.848, 5.83, 14.214], [8.73, 3.728, 14.116], [1.776, 3.815, 16.948], [7.612, 1.734, 12.982], [6.818, 5.192, 16.336], [5.643, 1.615, 15.042], [6.231, 8.335, 17.33], [2.387, 7.541, 15.314], [6.95, 2.504, 17.251], [8.132, 1.4, 15.17], [5.155, 1.143, 18.857], [6.532, 4.24, 12.727], [4.509, 7.317, 15.675], [4.664, 10.257, 14.252], [10.236, 7.106, 18.308], [4.818, 5.345, 16.434]]}, "structure_after_r2SCAN": {"cell_angstrom": [10.5, 10.5, 30.0], "elements": "O O Si O O O O O O Si Si O Si Si Si O O O Si O O O Si O O O Si Si O O Si O O O Si O Si O O Si O O O O O Si O Si O Si Si O O Si Si Si O O O O O Si O O O O Si Si O O O O Hf Hf O Hf O O Hf O Hf O O Hf Hf O Hf O Hf O O O O O O Hf O O O O O Hf O Hf O O Hf Hf O O Hf O O O O O O O O O Hf O O O O Hf O O Hf Hf Hf O O Hf O Hf Hf O O O O O Hf O O O O O O La O La O O O La Zr O La O O O La La Zr", "tags": "100001000111110101000100000111101001000111011101100111001001000100101010111212121111222121222211111122111121212122212122121122121111222222221122111111111111111111111", "positions_angstrom": [[2.428, 4.584, 10.501], [2.27, 1.735, 8.687], [4.449, 5.534, 6.489], [8.019, 7.15, 5.496], [8.524, 3.012, 6.721], [0.004, 5.379, 10.807], [5.318, 6.712, 5.748], [0.569, 9.319, 8.936], [6.514, 10.289, 7.987], [2.569, 0.639, 9.98], [2.335, 8.574, 11.675], [5.725, 8.731, 9.938], [2.132, 3.168, 11.289], [9.418, 9.349, 15.566], [6.81, 8.898, 8.804], [2.322, 3.383, 12.884], [5.598, 1.404, 6.124], [8.331, 9.03, 9.428], [6.651, 0.181, 6.388], [6.735, 7.722, 7.694], [9.37, 0.597, 8.14], [1.745, 8.189, 13.082], [8.494, 4.187, 7.834], [1.124, 5.967, 8.612], [9.398, 8.479, 7.187], [2.342, 7.92, 7.465], [1.857, 1.486, 7.099], [9.905, 3.857, 10.454], [3.082, 1.86, 10.958], [9.844, 0.297, 16.127], [7.766, 3.451, 12.723], [7.057, 4.287, 8.534], [3.997, 5.361, 12.737], [2.818, 5.676, 6.395], [5.484, 4.293, 8.878], [2.49, 6.283, 16.543], [4.62, 2.615, 6.621], [8.17, 0.663, 5.952], [8.886, 5.684, 7.417], [5.502, 8.281, 11.458], [4.433, 10.761, 16.397], [5.813, 6.718, 11.538], [1.88, 10.378, 6.867], [3.984, 8.696, 11.855], [0.576, 2.816, 10.925], [1.452, 5.864, 10.184], [4.791, 5.529, 8.084], [2.896, 4.67, 13.722], [6.446, 9.19, 12.412], [1.972, 9.331, 8.1], [1.638, 6.504, 7.145], [8.578, 3.778, 11.329], [8.693, 9.765, 14.084], [5.353, 5.204, 11.862], [9.27, 1.555, 6.817], [6.573, 7.714, 6.074], [2.0, 7.312, 10.653], [0.367, 1.914, 6.54], [4.869, 4.063, 5.889], [6.359, 9.631, 14.885], [4.868, 2.918, 8.223], [9.285, 6.987, 6.535], [3.149, 9.836, 9.092], [5.181, 4.418, 10.444], [9.59, 3.572, 8.862], [6.321, 9.27, 5.602], [7.322, 8.891, 13.794], [9.541, 9.507, 8.443], [1.933, 10.118, 11.161], [3.066, 2.214, 6.302], [9.404, 2.908, 16.558], [0.346, 6.641, 6.144], [4.447, 5.102, 19.862], [6.538, 2.375, 18.885], [7.937, 0.891, 18.417], [2.699, 1.244, 22.646], [6.272, 1.128, 20.56], [7.948, 10.335, 22.167], [4.478, 10.589, 19.91], [6.197, 7.93, 24.18], [9.793, 1.847, 18.212], [2.918, 3.868, 20.142], [9.69, 5.93, 20.464], [7.878, 10.192, 20.083], [9.698, 6.491, 22.657], [2.694, 5.117, 24.131], [7.952, 3.827, 23.754], [1.622, 8.577, 17.065], [4.45, 9.078, 23.751], [0.889, 0.561, 18.306], [0.95, 7.607, 22.365], [4.447, 2.362, 22.36], [4.449, 7.61, 22.362], [2.696, 10.368, 24.114], [9.68, 5.558, 16.21], [7.789, 5.195, 20.083], [2.391, 9.911, 15.035], [1.321, 8.396, 19.65], [-0.06, 8.125, 15.183], [9.669, 1.064, 20.434], [9.697, 7.93, 24.18], [2.698, 6.49, 22.657], [2.64, 0.65, 20.528], [1.18, 4.757, 20.104], [0.482, 3.351, 18.832], [8.293, 3.553, 18.84], [6.198, 6.494, 22.654], [2.441, 10.518, 16.943], [9.702, 2.677, 24.174], [2.462, 2.052, 16.518], [7.948, 9.081, 23.752], [2.836, 6.392, 20.417], [7.953, 5.086, 22.174], [0.952, 2.361, 22.355], [0.944, 10.333, 22.167], [6.079, 3.882, 20.069], [6.201, 10.373, 24.123], [4.571, 6.703, 18.261], [4.454, 10.334, 22.168], [9.703, 5.119, 24.132], [0.807, 10.187, 20.114], [2.698, 2.674, 24.18], [6.187, 6.319, 20.569], [7.73, 7.362, 13.797], [4.444, 5.083, 22.175], [4.448, 3.826, 23.756], [1.649, 5.631, 14.121], [6.199, 5.12, 24.125], [2.632, 7.446, 18.5], [4.471, 2.405, 16.464], [8.032, 4.595, 16.871], [9.391, 9.049, 19.756], [7.947, 7.61, 22.363], [9.7, 1.242, 22.647], [6.198, 2.68, 24.176], [0.949, 9.077, 23.752], [6.198, 1.244, 22.649], [2.701, 7.927, 24.183], [9.698, 10.371, 24.122], [7.95, 2.361, 22.361], [4.321, 4.189, 17.715], [1.149, 5.894, 18.477], [0.951, 3.826, 23.753], [0.949, 5.082, 22.172], [3.617, 9.405, 18.483], [7.896, 6.07, 18.271], [6.186, 9.344, 19.407], [8.332, 8.704, 16.62], [3.611, 4.216, 15.122], [9.611, 6.138, 13.942], [8.595, 3.966, 14.034], [1.253, 4.235, 16.663], [7.51, 1.896, 12.893], [6.486, 5.539, 16.015], [5.234, 1.986, 14.67], [5.882, 8.758, 17.107], [2.125, 7.843, 15.144], [6.59, 2.845, 16.873], [7.867, 1.559, 15.096], [4.721, 1.547, 18.532], [6.445, 4.398, 12.679], [4.24, 7.727, 15.476], [4.385, 10.571, 13.996], [9.833, 7.434, 18.159], [4.545, 5.742, 16.369]]}, "run_times": ["melt and quench of 2 cells with the learned potential PET-MAD, 64 runs (165 atoms): 2,070 to 5,464 s each on 4 vCPUs (AMD EPYC, Intel Xeon).", "r²SCAN relaxation, 128 runs (165 atoms): 116 to 907 s each on 16 vCPUs (AMD EPYC, Intel Xeon).", "HSE06 single point, 4 runs (165 atoms): 551 to 879 s each on 16 vCPUs (AMD EPYC, Intel Xeon)."]}